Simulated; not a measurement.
{"formula": "Pd5PtCu6", "space_group": "Cmmm", "property": "orbital make-up of the electronic states", "method": {"name": "r²SCAN, with Löwdin's projections of the states", "program": "our DFT code", "known_error": "In our tests on 61 crystals, our DFT code and VASP agreed within 0.05 eV on a centre and 1 point on a share nine times in ten, but another choice of orbitals often changes a share by 10 to 60% of itself, and typically moves a centre by 0.1 eV, or by 0.3 for an early metal's d and 0.7 for a metal's p."}, "notes": ["Our DFT code projects the states on free atoms' orbitals, made orthogonal by Löwdin's method, and our own script averages over energy, so counts and shares are approximate.", "A shell's centre is the mean energy of the middle 80% of its filled states, over all its element's atoms, and its marks are the means around their 10% and 90% points. Its count includes its share of the bonds, so a formally empty shell has one too.", "Energies are from the Fermi level, and states are counted down to −12 eV. A shell may have gaps between its marks, so its centre is a mean and needn't be a level. Weight in a distant band can pull a mark far out, and the centre too.", "Densities of states are of both spins, and are converged to about 5%, except beside narrow peaks and in dips. Those at the Fermi level are averaged over about 0.1 eV, so beside a steep edge they take in its tail.", "The rest of the states lies in shells that aren't named, such as most elements' outer s, or in no orbital, as between the atoms. Most metals' empty p shells aren't projected on, so their neighbours' counts and shares take in part of that weight.", "These states are calculated without spin–orbit coupling, which would split Pt 5d."], "structure": {"cell": {"a": 4.223, "b": 12.669, "c": 5.945}, "sites": [["Pd", "2a", 0, 0, 0], ["Pd", "4i", 0, 0.3324, 0], ["Pd", "4j", 0, 0.333, 0.5], ["Pt", "2d", 0, 0, 0.5], ["Cu", "4l", 0, 0.5, 0.2499], ["Cu", "8n", 0, 0.1663, 0.2503]], "relaxed_in": "r²SCAN", "starting_structure": "a calculated one from the Alexandria database"}, "values": {"filled_shells": {"Pd 4d": {"electrons_per_atom": 9.5, "centre_eV": -2.38, "lower_mark_eV": -4.4, "upper_mark_eV": -0.4}, "Pt 5d": {"electrons_per_atom": 9.2, "centre_eV": -2.71, "lower_mark_eV": -4.8, "upper_mark_eV": -0.3}, "Cu 3d": {"electrons_per_atom": 9.7, "centre_eV": -2.0, "lower_mark_eV": -3.8, "upper_mark_eV": -0.7}}, "states_at_the_fermi_level_per_eV_per_atom": 0.67, "mean_states_per_eV_per_atom_in_ranges_from_the_fermi_level": {"−1.5 to 0 eV": 2.63, "−0.3 to 0 eV": 1.82, "0 to 0.3 eV": 0.29, "0 to 1.5 eV": 0.22}, "shares_at_the_fermi_level_percent": {"Cu 3d": 39, "Pd 4d": 38, "Pt 5d": 13, "the rest": 11}, "states_at_the_fermi_level_per_eV_per_atom_of_its_element": {"Pd 4d": 0.61, "Pt 5d": 1.03, "Cu 3d": 0.52}}, "ground_state": {"method": "r²SCAN", "program": "our DFT code", "energy_above_hull_meV_per_atom": 5, "magnetic_order": "none"}, "notes_on_the_results": {"notes": ["Within 1.5 eV of the Fermi level the density of states, per eV and atom and averaged over about 0.1 eV, is highest (4.86) at −1.35 eV. It stays above half of that from −1.63 to −0.98 eV, which reaches beyond those 1.5 eV. Within 1.5 eV of the Fermi level it is lowest (0.16) at +1.05 eV."]}, "run_times": {"this_property": ["Our DFT code, r²SCAN single point with density of states (12 atoms, 486 k-points, 2,816-point k-mesh for the density of states): 54 s on 16 vCPUs (AMD EPYC)."]}}